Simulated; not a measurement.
{"step": "NH3* + I* → NH2* + HI*", "face": "TaSi₂(10-12)", "about": "Part of a network of reactions for the thermal atomic layer deposition of TaSi2 on itself. The slab was cut from the crystal at rev-vdW-DF2's lattice (a = 4.800, c = 6.586 Å), and is 7.6 Å thick, with its lowest 52% of atoms held and Si outermost. In rev-vdW-DF2 it had the lowest surface energy of 24 endings of 6 low-index faces that aren't polar, each in its smallest cell, at chemical potentials midway between those of the film's equilibria with its two neighbouring solids. In rev-vdW-DF2's tests of this slab with Cl, CO and an adatom, a finer k-mesh than the energies' moved an energy of adsorption by up to 0.009 eV (0.6%), a wider cell (where the site was the same) by 0.01 eV (0.7%), and more held layers by 0.06 eV (3.8%), where the percentages are of those energies' mean size.", "method": "Plane-wave PAW DFT in our DFT code. rev-vdW-DF2 made the structures and vibrations, from starts that learned potentials proposed, and r²SCAN+rVV10, optB88-vdW and RPBE are single points on those structures. optB88-vdW is close kin to rev-vdW-DF2, so their agreement shows little, and RPBE has no dispersion, so it binds large fragments too weakly. A star marks what is adsorbed. Each fragment is alone in its cell on a clean face, where a film that grows is crowded and rough. Energies are electronic, with no zero-point energy unless they say so. The slab is Ta27Si60, with its lowest 45 atoms held, in a cell of 1.53 nm² by 25 Å, with a dipole correction. Its k-mesh is 2×2 shifted for structures and 3×3 shifted for energies, which are extrapolated from a Gaussian smearing of 0.2 eV. Each energy had a search for lower electronic states. rev-vdW-DF2's also tested for a magnet, and the other methods have spin only where it found one. Wavenumbers are with the slab held still, so by the reduced mass the stretch of a bond to one of its atoms is too low, by up to about half where that atom is much the lighter. Reactants and products are each at their lowest found, and apart, from runs that aren't among those timed here. Atoms count as bonded within 1.22 times the sum of their covalent radii plus 0.1 Å, and hollows of different stacking aren't told apart.", "search": "The learned potential PET-MAD began 18 scans and 40 guesses with the bonds half made, and refined the lowest, which it also tried at 24 other places. Another learned potential climbed from 32 copies of the lowest tops. DFT tried 4 of the lowest paths, and a lower one may exist. Moves between sites and conformers are taken to be faster than the step. One calculator jumped between all these structures, which is the likely cause of any warning on its trajectory's energy.", "known_errors": ["Against 15 barriers of small molecules on Ru, Rh, Ir and NiAl, derived from measurements (three are those of functionals that match molecular beams, one of them RPBE), the mean absolute error was 0.41 eV (46% of the mean size) in rev-vdW-DF2, 0.50 (55%) in r²SCAN+rVV10, 0.35 (39%) in optB88-vdW and 0.16 (18%) in RPBE. On average rev-vdW-DF2 put the 7 from the gas 0.56 eV (77%) too low, the 5 splittings on the surface 0.29 eV (31%) too low and the 3 recombinations 0.28 eV (22%) too high. In rev-vdW-DF2, 29 differences between them of over 0.2 eV (0.87 on average) were 58% off, and 86% had the right sign. So rev-vdW-DF2 missed our pass mark (0.2 eV and 25%, with differences under 50% off and 85% right in sign). RPBE met it. Trends between faces are barely tested. No measured case had a halogen, a precursor or a large ligand, or was on Mo or a silicide.", "A random 162 steps were searched again on PET-MAD alone, about three times as hard and from another seed. In rev-vdW-DF2 its top was over 0.1 eV lower (about 14% of a typical barrier) in 24, and that much higher in 11. Only 10 of the lower ones were converged saddles that lead to the products, and those were at most 0.5 eV lower.", "As a test of the program alone, VASP made r²SCAN+rVV10 single points on the same structures for 1099 steps of smaller fragments without spin. Its barriers differed from our DFT code's by a mean 0.004 eV (0.6% of their mean size), and by at most 0.03."], "outcome": "The top is a saddle that was converged on DFT's forces, with a negative curvature along its mode. DFT relaxations from its two sides gave the structures before and after it. Those could stop at 0.05 eV/Å, so either may be a shelf and no true minimum.", "top_above_the_reactants_eV": {"rev-vdW-DF2": 1.56, "r²SCAN+rVV10": 1.55, "optB88-vdW": 1.59, "RPBE": 1.45, "range": "0.14 eV, 9% of their mean size (0.04 eV without RPBE)"}, "reaction_energy_eV": {"rev-vdW-DF2": 0.98, "r²SCAN+rVV10": 1.01, "optB88-vdW": 0.93, "RPBE": 0.75, "range": "0.26 eV, 28% of their mean size (0.08 eV without RPBE)", "signs": "agree"}, "rates": {"about": "By transition-state theory, at kT/h over the highest in free energy of the top and the two sides, with no tunnelling, diffusion or count of equivalent paths. Where two fragments meet, a constant is per site, and is to be multiplied by both coverages. The adsorbate's atoms vibrate harmonically on a rigid slab, with imaginary modes and those under 50 cm⁻¹ raised to that, which understates the entropy of what is loosely bound.", "°C": [200, 300, 400], "forward": {"rev-vdW-DF2_zero_point_change_to_the_top_eV": -0.21, "rev-vdW-DF2_prefactor_over_the_top_at_300_°C_per_s": "5.7e+12", "log10_rate_constant_per_s": {"rev-vdW-DF2": [-1.7, 0.9, 2.7], "r²SCAN+rVV10": [-1.6, 1.0, 2.8], "optB88-vdW": [-2.0, 0.6, 2.4], "RPBE": [-0.5, 1.8, 3.5], "range": [1.5, 1.2, 1.1], "range_without_RPBE": [0.4, 0.4, 0.4]}}, "backward": {"rev-vdW-DF2_zero_point_change_to_the_top_eV": -0.02, "rev-vdW-DF2_prefactor_over_the_top_at_300_°C_per_s": "3.2e+12", "log10_rate_constant_per_s": {"rev-vdW-DF2": [6.5, 7.5, 8.3], "r²SCAN+rVV10": [6.9, 7.9, 8.6], "optB88-vdW": [5.7, 6.9, 7.7], "RPBE": [5.3, 6.6, 7.5], "range": [1.6, 1.3, 1.1], "range_without_RPBE": [1.2, 1.0, 0.9]}}}, "in_rev-vdW-DF2": {"apart": {"NH3*": "N to 1 Ta", "I*": "I to 1 Si and 2 Ta", "HI*": "no bond to the slab", "NH2*": "N to 1 Si and 1 Ta"}, "along_the_path": {"before": {"eV_against_the_top_on_the_structures_mesh": -1.21, "parting_N1–H4_Å": 1.03, "forming_H4–I5_Å": 2.88, "bonded": "N to 1 Si; I to 1 Si and 1 Ta"}, "top": {"eV_against_the_top_on_the_structures_mesh": 0.0, "parting_N1–H4_Å": 1.64, "forming_H4–I5_Å": 1.77, "bonded": "N to 1 Si and 1 Ta; I to 1 Ta"}, "after": {"eV_against_the_top_on_the_structures_mesh": -0.49, "parting_N1–H4_Å": 3.51, "forming_H4–I5_Å": 1.7, "bonded": "N to 1 Si and 1 Ta; I to 1 Ta"}}, "at_the_top": {"bonds_to_the_slab_Å": {"N1–Si(s)": [1.83], "N1–Ta(s)": [2.71], "I5–Ta(s)": [3.06]}, "own_bonds_Å": {"N1–H2": 1.02, "N1–H3": 1.03, "H4–I5": 1.77}, "bader_charge_e": -0.65, "bader_charges_e": {"N1": -1.43, "H2": 0.4, "H3": 0.39, "H4": 0.13, "I5": -0.15}, "work_function_eV": {"clean": 4.94, "with_it": 4.38}, "d_band_centre_of_the_bonded_atoms_when_clean_eV": 0.62, "largest_move_of_a_slab_atom_Å": 0.2, "wavenumbers_cm-1": "504i 31 56 80 162 427 489 586 623 717 873 1215 1470 3302 3429", "structure_Å": "N1 0.00 0.00 1.35; H2 -0.24 0.91 1.74; H3 0.92 -0.33 1.66; H4 -0.87 -1.09 2.20; I5 -1.92 -2.51 2.33; Ta(s) 1.54 0.62 -0.80; Si(s) -0.80 -0.59 -0.19; Ta(s) -1.70 -2.97 -0.69"}}, "notes_on_the_results": {"doubts": ["I* moves an atom of the slab by 1.39 Å, so it doesn't simply lie on the face as that was cut."]}, "run_times": ["a search for a fragment's poses with the learned potential PET-MAD (91 atoms): 126 s on 16 vCPUs (AMD EPYC).", "a search for a step's saddles with the learned potential PET-MAD (92 atoms): 2,014 s on 16 vCPUs (Intel Xeon).", "rev-vdW-DF2 search for a saddle and its ends in our DFT code, with the learned potential PET-MAD choosing the steps, 2 runs (92 atoms): 584 to 864 s each on 16 vCPUs (AMD EPYC).", "rev-vdW-DF2 relaxation of a slab in our DFT code (87 atoms): 36 s on 16 vCPUs (AMD EPYC).", "rev-vdW-DF2 single point on a slab in our DFT code, with a search for lower electronic states, 3 runs (87 to 92 atoms): 24 to 328 s each on 16 vCPUs (AMD EPYC).", "r²SCAN+rVV10 single point on a slab in our DFT code, with a search for lower electronic states, 2 runs (87 to 92 atoms): 135 to 250 s each on 16 vCPUs (AMD EPYC).", "optB88-vdW single point on a slab in our DFT code, with a search for lower electronic states, 2 runs (87 to 92 atoms): 43 to 100 s each on 16 vCPUs (AMD EPYC, Intel Xeon).", "RPBE single point on a slab in our DFT code, with a search for lower electronic states, 2 runs (87 to 92 atoms): 48 to 247 s each on 16 vCPUs (AMD EPYC, Intel Xeon).", "searches for saddles and their ends with a learned potential, and not DFT (92 atoms): 8 s on one shared H100.", "rev-vdW-DF2 force constants of an adsorbate by finite differences in our DFT code (92 atoms): 575 s on 16 vCPUs (AMD EPYC)."]}